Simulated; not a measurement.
{"formula": "NdPuSbI2", "space_group": "P3m1", "property": "magnetic ground state among collinear orders", "method": {"name": "r²SCAN+rVV10", "program": "our DFT code", "known_error": "On compounds of Ce, Yb and the actinides in our tests, it told rightly whether a magnet has a net moment or is an antiferromagnet in 29 of 41, and gave moments to 30 of 43 that have no magnetic order."}, "notes": ["The moments are spins alone, and a site's is that within a sphere whose radius is about 0.4 of its atom's shortest bond.", "A label such as I1 counts that element's sites, in the structure's order.", "The values with spin–orbit coupling rest on a further run, with no atom moved and the spins started along c. All the others leave it out. That run, and the one without it on the same k-points, are VASP's in r²SCAN, since our DFT code can't add it with our PAW files that hold 4f electrons in the core. VASP's hold them there too. A small change in an actinide's spin doesn't show that the coupling matters little.", "The polarisation is averaged over about 0.1 eV.", "Nd is calculated as trivalent, with its 4f electrons held in the core, so their moment and levels are left out. Its PAW file is pslibrary's, regenerated with an added f projector that was set by agreement with VASP.", "A partly filled 5f shell has several states in r²SCAN, and a calculation can end in one that is up to 0.1 eV per atom above the lowest, with another gap and another ranking of the magnetic orders. In our tests, r²SCAN's volumes for metals with moments on plutonium ran from 6% too small to 10% too large.", "The moments on plutonium are the spins alone, without the orbital moment, which opposes the spin and is usually as large or larger. The real moments on plutonium, and their order, may be quite different, and in many such metals they vanish. With five 5f electrons plutonium's real moment is about 1 μB at most, and with six it is zero, so a larger spin here doesn't mean a larger real moment.", "DFT can miss strong correlation in the 5f bands of plutonium, so the real states at the Fermi level may be quite different.", "Without a U, r²SCAN+rVV10 can turn an insulating oxide or halide with moments into a metal.", "The ground state's values with spin–orbit coupling are our DFT code's without it, plus the changes that VASP finds in r²SCAN, since our DFT code can't add it with our PAW files that hold 4f electrons in the core.", "r²SCAN+rVV10 can give a metal moments that are too large, or that the real one lacks, and can choose the wrong order."], "caution": "Some of these results are doubtful; see the notes after them.", "values": {"magnetic_order_without_4f_moments": "ferromagnetic", "kind_of_order_is_decided_in_this_method": false, "net_moment_without_4f_moments_μB_per_formula_unit": 5.68, "magnetisation_without_4f_moments_T": 0.36, "site_moments_without_4f_moments_μB": {"Pu": 5.23, "Sb": -0.06, "I1": -0.04}, "spin_polarisation_at_fermi_level_percent_without_4f_moments": 51, "with_spin_orbit": {"sizes_of_spin_moments_without_4f_moments_μB": {"Pu": 5.02}, "net_spin_moment_without_4f_moments_μB_per_formula_unit": 5.5}, "without_it_on_the_same_k_points": {"sizes_of_spin_moments_without_4f_moments_μB": {"Pu": 5.2}, "net_spin_moment_without_4f_moments_μB_per_formula_unit": 5.7}, "list_of_orders": [{"order": "spins opposed in none of the Pu–Pu pairs at 4.42 Å and all at 10.92 Å", "energy_meV_per_magnetic_atom": -1.2}, {"order": "spins opposed in none of the Pu–Pu pairs at 4.42 Å and half at 10.92 Å", "energy_meV_per_magnetic_atom": -0.8}, {"order": "parallel spins", "energy_meV_per_magnetic_atom": 0}, {"order": "spins opposed in 1/3 of the Pu–Pu pairs at 4.42 Å and none at 10.92 Å", "energy_meV_per_magnetic_atom": 54}]}, "structure": {"cell": {"a": 4.418, "c": 10.915}, "sites": [["Nd", "1a", 0, 0, 0], ["Pu", "1b", "1/3", "2/3", 0.3286], ["Sb", "1c", "2/3", "1/3", 0.1639], ["I", "1a", 0, 0, 0.5072], ["I", "1b", "1/3", "2/3", 0.8177]], "relaxed_in": "r²SCAN+rVV10", "starting_structure": "a calculated one from the Open Quantum Materials Database"}, "ground_state": {"method": "r²SCAN+rVV10", "program": "our DFT code", "energy_above_hull_meV_per_atom": 3}, "notes_on_the_results": {"notes": ["By their coarse meshes of k-points, the list's energies can be several meV off.", "The magnetic order is undecided, since the lowest states are too close to rank with confidence. One of them has opposed spins and no net moment, and the values are for another.", "This is the lowest state found from ten collinear starts. The list's distances and energies, per Pu, are from rougher runs with fewer k-points, on the structure relaxed from parallel spins. With the full k-points, and relaxed only where that promised a gain, the best other state lies 0.1 meV per Pu higher. The list leaves out further states, from +74 up."]}}